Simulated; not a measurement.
{"film": "amorphous In–Ga–Zn oxide (In:Ga:Zn = 2:1:3)", "defect": "an oxygen vacancy", "method": "Plane-wave PAW DFT in VASP 6.6.1, with the potentials In_d, Ga_d_GW, Zn, O and H, at 450 eV, in a periodic amorphous cell of about 72 metal atoms, made self-consistent at the one k-point (¼, ¼, ¼). Each run begins with a rough one in PBEsol, which in a charged cell gives a BRMIX warning, as it starts from neutral atoms. Every run is a single point at a structure that r²SCAN relaxed in our DFT code, in a cell that a learned potential had quenched. A defect's structure is a minimum from a search about one site. It needn't be the lowest there, nor its charge the stable one. The cell has one defect for about 100 O, and a uniform background cancels any charge. Its O are matched to the perfect film's by the least movement, which also names any vacant site, and a distance from the defect is from the nearest of that site and its H. r²SCAN and LAK are meta-GGAs, and HSE06 is a screened hybrid. A quadrupole coupling, as NMR sees it, is C_Q = eQV_zz/h, where V_zz is the largest principal value in size of the electric field gradient at the nucleus, with the atoms at rest and no spin. η is that tensor's asymmetry, from 0 to 1, and near 1 the sign of C_Q means little. Q is 2.85783 for ²H, −25.58 for ¹⁷O, 772 for ¹¹⁵In, 107 for ⁷¹Ga and 122 for ⁶⁷Zn, in mb (Pyykkö, Mol. Phys. 116, 1328, 2018), the last good to 8%. The cores are frozen, so their polarisation is left out. The atoms described are any H, any hydroxyl's O, the nearest metal to any H on metal and, where electrons are trapped, the nearby metal or pair of metals whose spheres gain most s electrons in r²SCAN. Beside an H, those must also match the metals that hold the electrons in our DFT code. If that leaves no O or no metal, the most changed one is added, which is that within 4 Å whose 1s level the defect moves most, up or down. In, Ga and Zn count as bonded to O within 2.65, 2.35 and 2.5 Å, and to H within 2.45, 2.2 and 2.25, and H to O within 1.3.", "film's_making": "The film is modelled by 7 cubic, periodic and stoichiometric cells of 162 atoms, with no surface and no hydrogen of their own. A learned potential cooled each from a melt, at 10 K/ps from 1,900 to 700 K, at no pressure. 3 more of this film's cells were dropped for beginning to crystallise. r²SCAN relaxed the cells to zero pressure, though a cube keeps a shear stress of about 1 GPa, and aged them: it put a vacancy (neutral, and +2) or a proton at each O, or a hydride beside each metal atom, relaxed, undid that and relaxed again, and kept any form that was over 0.04 eV lower with no O–O or metal–metal bond. A wider search can still find lower ones. A sputtered or ALD film isn't made so, and its structure may differ.", "known_errors": "Against PySCF's r²SCAN with all electrons in 11 small molecules, the gradients at In, Ga and Zn were on average 10 to 12% too small with the usual potentials, and 2 to 4% with semicore ones, which free the next s and p shells. With either they were about 4% too small at O, and 3% too large at H. In four cells of amorphous InGaZnO₄, semicore potentials raised In's by 10%, Ga's by 9% and Zn's by 4%. No value here is corrected for that. In five defects' cells with the usual potentials, a cutoff of 600 eV or four k-points moved an element's in r²SCAN by under 1% on average. No larger cell was tried, and no second code has repeated a film.", "lab_check": "Against seven measured couplings of Zn, Ga and O in crystalline oxides and hydroxides, r²SCAN's median miss was 20%, which misses our bar of 15%, LAK's 20% and HSE06's 18%. r²SCAN's were 20 to 26% too small at three Ga, 43% at the one Zn, and up to 17% too large at three O. With semicore potentials, which we tried afterwards, its median miss was 18%. We found none at In or H, or in a film.", "series": "Quadrupole couplings: oxygen vacancies in amorphous In–Ga–Zn oxide (In:Ga:Zn = 2:1:3)", "cell": {"name": "cell 5, site 73", "atoms_with_no_defect": "In24 Ga12 Zn36 O90", "side_Å": 12.71, "film's_density_g/cm³": 6.06}, "charge": "+2", "metals_about_the_vacant_site_in_the_perfect_film": "In3Zn", "atoms_within_4_Å_of_the_defect_or_described_below,_by_their_numbers_in_this_cell,_xyz_in_Å": "the vacant site: 0.00 0.00 0.00; In 21: 0.81 -1.92 -0.93; In 8: 1.85 0.95 0.95; In 13: -0.35 1.11 -2.15; O 109: 1.45 1.66 -1.08; O 91: 0.16 -2.49 0.99; O 85: 2.70 -0.49 -0.27; O 116: 0.70 -0.65 -2.60; Zn 70: -2.20 -0.45 1.72; O 89: 0.41 2.41 1.50; O 100: -1.37 2.47 -0.59; O 74: -0.81 -0.42 2.99; O 99: -2.61 -1.78 0.38; O 81: -2.40 0.31 -2.13; Zn 61: 0.69 -1.71 2.76; O 127: 1.83 0.05 2.81; O 148: -1.02 -2.77 -1.61; O 72: -2.83 1.36 1.26; Ga 30: -1.47 2.68 1.47; Zn 55: -2.67 -1.58 -1.58; Zn 59: 0.68 3.38 -0.58; Ga 25: -1.57 -3.22 1.02; Zn 58: 3.33 1.04 -1.49; In 6: 0.27 1.41 3.63; In 17: -3.53 1.59 -0.79", "nuclei": [{"nucleus": "¹⁷O of atom 100", "is": "the most changed O within 4 Å", "neighbours_(and_how_many_O_each_metal_has)": "Zn at 1.92 Å (4 O), Ga at 2.07 Å (5 O), Zn at 2.24 Å (5 O), In at 2.30 Å (5 O), In at 2.34 Å (5 O)", "from_the_defect_Å": 2.88, "in_the_perfect_film": "Zn at 1.89 Å (4 O), Ga at 2.10 Å (5 O), In at 2.19 Å (5 O), In at 2.37 Å (6 O), Zn at 2.50 Å (5 O)", "moved_from_there_Å": 0.2, "in_the_perfect_film_in_r²SCAN": {"C_Q_MHz": 0.9, "η": 0.89}, "C_Q_MHz": {"r²SCAN": -1.02, "LAK": -1.0, "HSE06": -1.06}, "η": {"r²SCAN": 0.69, "LAK": 0.66, "HSE06": 0.8}}, {"nucleus": "⁶⁷Zn of atom 59", "is": "the most changed metal within 4 Å", "neighbours": "O at 1.91, 1.95, 2.12, 2.24 and 2.31 Å; nearest metal Zn at 2.67 Å", "from_the_defect_Å": 3.49, "in_the_perfect_film": "O at 1.92, 1.97, 1.97, 2.03 and 2.50 Å; nearest metal Zn at 2.77 Å", "moved_from_there_Å": 0.37, "in_the_perfect_film_in_r²SCAN": {"C_Q_MHz": 12.0, "η": 0.62}, "C_Q_MHz": {"r²SCAN": -15.9, "LAK": -16.2, "HSE06": -16.5}, "η": {"r²SCAN": 0.58, "LAK": 0.58, "HSE06": 0.57}}], "other_atoms_within_4_Å": {"columns": "the atom (and its neighbours), its distance from the defect in Å, C_Q in MHz in the perfect film in r²SCAN, the same here in r²SCAN, LAK and HSE06, and η here in r²SCAN", "rows": ["In 21 (5 O) 2.28 165 293 289 310 0.47", "In 8 (5 O) 2.29 160 277 274 297 0.34", "In 13 (5 O, was 6 O) 2.44 77 215 212 228 0.44", "O 109 (In2Zn2) 2.45 -3.38 -3.11 -2.98 -3.28 0.89", "O 91 (InGaZn) 2.69 5.08 5.36 4.92 5.60 0.58", "O 85 (In2GaZn, was InGaZn) 2.76 4.87 3.90 3.62 4.06 0.53", "O 116 (In2Zn, was In2Zn2) 2.77 2.51 4.92 4.67 5.14 0.44", "Zn 70 (4 O) 2.83 -8.1 27.2 27.9 27.7 0.73", "O 89 (In2GaZn, was InGaZn) 2.87 4.31 -3.47 -3.24 -3.65 0.89", "O 74 (InZn3) 3.12 -1.64 -1.86 -1.80 -1.93 0.68", "O 99 (GaZn3) 3.18 -2.02 2.91 2.78 2.99 0.59", "O 81 (In2Zn2) 3.22 -1.08 1.16 -1.09 1.29 0.97", "Zn 61 (4 O) 3.32 33.2 28.9 29.4 29.4 0.81", "O 127 (In2Zn2) 3.35 3.43 2.89 2.78 3.01 0.72", "O 148 (InZn3) 3.36 -1.54 -1.71 -1.67 -1.76 0.33", "O 72 (In2GaZn) 3.39 -2.17 -1.21 -1.11 -1.35 0.26", "Ga 30 (5 O) 3.39 13.3 9.1 9.0 9.4 0.82", "Zn 55 (4 O) 3.48 11.8 11.1 11.4 11.2 0.86", "Ga 25 (4 O) 3.72 -12.3 -11.4 -11.4 -11.8 0.64", "Zn 58 (4 O) 3.79 19.7 19.1 19.6 19.4 0.60", "In 6 (6 O, was 5 O) 3.90 218 -201 -200 -212 0.84", "In 17 (5 O) 3.95 230 161 159 173 0.33"]}, "run_times": ["r²SCAN ground state, with core levels and field gradients, in VASP, 2 runs (161 to 162 atoms): 510 to 600 s each on 16 vCPUs (AMD EPYC).", "LAK ground state, with core levels and field gradients, in VASP (161 atoms): 463 s on 16 vCPUs (Intel Xeon).", "HSE06 ground state, with core levels and field gradients, in VASP (161 atoms): 2,818 s on 16 vCPUs (Intel Xeon)."]}